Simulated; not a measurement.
{"formula": "Sc6TcTl2", "space_group": "P-62m", "property": "electric field gradients and quadrupole couplings", "method": {"name": "r²SCAN", "program": "dft", "known_error": "In our tests on 74 crystals, none a known magnet or with a U, 83 quadrupole couplings lay typically 10% from the measured ones, but small ones can be far off, and in four salts with nearly degenerate d orbitals Fe's Mössbauer splittings were mostly 1.6 to 3 times too large."}, "notes": ["The gradients are for atoms at rest. Vzz is the tensor's principal value of largest size. A coupling is the size of eQVzz/h, for the isotope's tabulated quadrupole moment Q (Stone, IAEA, INDC(NDS)-0833, 2021). A site's number counts its element's sites in the structure's order.", "Spin–orbit coupling is left out, which can move the gradients at and beside Tl. In our tests it moved some heavy elements' by next to nothing, and Bi's in Bi₂Se₃ by over half.", "We haven't compared a gradient at Tl with measurement, so the known error doesn't cover it.", "The gradients are those of the magnetic state, whose order, uneven filling of the orbitals or slight distortion can give a site a gradient or an asymmetry that the structure's symmetry forbids. Where it makes a site's atoms differ, the largest is given. An NQR line leaves out the hyperfine field of that order, which would split it."], "caution": "Some of these results are doubtful; see the notes after them.", "values": {"sites": {"Sc1": {"Vzz_1e21_V_per_m2": 1.08, "asymmetry": 0.62, "Vzz_axis": "at right angles to c", "isotope": "45Sc", "quadrupole_coupling_size_MHz": 5.72, "highest_NQR_line_MHz": 1.18}, "Sc2": {"Vzz_1e21_V_per_m2": -1.29, "asymmetry": 0.07, "Vzz_axis": "at right angles to c", "isotope": "45Sc", "quadrupole_coupling_size_MHz": 6.86, "highest_NQR_line_MHz": 1.47}, "Tc": {"Vzz_1e21_V_per_m2": 6.76, "asymmetry": 0.0, "isotope": "99Tc", "quadrupole_coupling_size_MHz": 21.1, "highest_NQR_line_MHz": 3.51}, "Tl": {"Vzz_1e21_V_per_m2": 42.7, "asymmetry": 0.0}}}, "structure": {"cell": {"a": 7.953, "c": 3.72}, "sites": [["Sc", "3f", 0.3883, 0, 0], ["Sc", "3g", 0.7586, 0, 0.5], ["Tc", "1a", 0, 0, 0], ["Tl", "2d", "1/3", "2/3", 0.5]], "relaxed_in": "r²SCAN", "starting_structure": "a calculated one from the Open Quantum Materials Database"}, "ground_state": {"method": "r²SCAN", "program": "dft", "energy_above_hull_meV_per_atom": 1, "magnetic_order": "ferrimagnetic"}, "notes_on_the_results": {"notes": ["At Tc and Tl, a coarser mesh of k-points may change the gradient by up to a quarter, or by 0.04 × 10²¹ V/m² where it is small.", "The remaining notes are on the crystal's structure and ground state.", "DFT often gives a metal weak moments that the real one lacks, so this one's may not be real."]}, "run_times": {"this_property": ["r²SCAN single point with electric field gradients, 2 runs (9 atoms, spin-polarised): 84 s (1,088 k-points) and 2.8 min (2,662 k-points) on 16 vCPUs (Intel Xeon)."]}}